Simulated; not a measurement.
{"formula": "Sr3(PO4)2", "space_group": "R-3m", "property": "the elastic constants, and the bulk, shear and Young's moduli", "method": {"name": "small strains, starting from the crystal as relaxed in optB88-vdW", "program": "VASP 6.6.1", "run_in": "optB88-vdW", "as_run": ["VASP strained the relaxed crystal, in optB88-vdW."], "in_general": "The cell is strained slightly along each independent direction, its atoms are relaxed, and the elastic constants are read from the stresses, in the ground state's own method and magnetic order. The moduli are Hill's means for a dense polycrystal at 0 K. They say how a perfect crystal gives at first, and nothing of when it yields or breaks. Our DFT code, VASP or ABINIT gives the forces and stresses, and our own scripts fit the constants to them. Outside our DFT code they also relax the atoms, and they correct VASP's stress for its cutoff."}, "notes": ["VASP strained the relaxed crystal, in optB88-vdW."], "structure": {"cell": {"a": 5.407, "c": 19.861}, "sites": [["Sr", "3a", 0, 0, 0], ["Sr", "6c", 0, 0, 0.2065], ["P", "6c", 0, 0, 0.4067], ["O", "6c", 0, 0, 0.329], ["O", "18h", 0.1568, 0.8432, 0.5667]], "relaxed_in": "optB88-vdW", "starting_structure": "a measured one from the Crystallography Open Database"}, "values": {"bulk_modulus_in_GPa": 95, "shear_modulus_in_GPa": 49, "Young's_modulus_in_GPa": 125}, "notes_on_the_results": {"notes": ["Elastic constants in GPa (atoms relaxed under strains of about 1%, x along a and y in the plane of a and b): C₁₁ = 156, C₁₂ = 63.8, C₁₃ = 55.2, C₃₃ = 200, C₄₄ = 46.2, C₁₄ = −10.2.", "A polycrystal, by Hill's mean: bulk modulus 95.2 GPa, shear modulus 48.6 GPa, Young's modulus 125 GPa, Poisson's ratio 0.28."]}, "run_times": {"this_calculation": ["The learned potential PET-OMat, finite-difference Hessian to precondition DFT's relaxation, 5 runs (13 atoms): 10 to 13 s each on 4 vCPUs (AMD EPYC), summing to 57 s.", "VASP, optB88-vdW relaxation in a fixed cell for the elastic constants, 5 runs (13 atoms, 128 k-points): from 2.4 min (2 steps) to 6.8 min (5 steps) on 16 vCPUs, summing to 27 min.", "Together these used 7.3 vCPU-hours."]}}